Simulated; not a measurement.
{"formula": "Ba4TaP4", "space_group": "P4_2/nmc", "property": "magnetic ground state among collinear orders", "method": {"name": "r²SCAN+rVV10", "program": "dft", "known_error": "On metals with no moment on V to Ni or in an f shell in our tests, it told rightly whether a magnet has a net moment or is an antiferromagnet in 4 of 7, gave moments to 7 of 18 that have no magnetic order, and made weak magnets' moments several times too large. Its competing phases and elements may have used any of our builds. Put on one zero, their energies agreed within 0.13 meV per atom in nine of ten, but about one magnetic run in fifty ended in another state."}, "notes": ["The moments are spins alone, and a site's is that within a sphere whose radius is about 0.4 of its atom's shortest bond.", "The values with spin–orbit coupling rest on a further run, with no atom moved and the spins started along c. All the others leave it out.", "The polarisation is averaged over about 0.1 eV.", "r²SCAN+rVV10 can give a metal moments that are too large, or that the real one lacks, and can choose the wrong order."], "caution": "Some of these results are doubtful; see the notes after them.", "values": {"magnetic_order": "ferromagnetic", "kind_of_order_is_decided_in_this_method": true, "net_moment_μB_per_formula_unit": 0.95, "magnetisation_T": 0.038, "site_moments_μB": {"Ba": 0.06, "Ta": 0.09}, "spin_polarisation_at_fermi_level_percent": 55, "with_spin_orbit": {"net_spin_moment_μB_per_formula_unit": 0.93}, "without_it_on_the_same_k_points": {"net_spin_moment_μB_per_formula_unit": 0.95}, "list_of_orders": [{"order": "parallel spins", "energy_meV_per_magnetic_atom": 0}, {"order": "no moments", "energy_meV_per_magnetic_atom": 29}]}, "structure": {"origin_choice": 2, "cell": {"a": 9.214, "c": 6.798}, "sites": [["Ba", "8g", 0.25, 0.0307, 0.5772], ["Ta", "2a", 0.75, 0.25, 0.75], ["P", "8g", 0.25, 0.5338, 0.0535]], "relaxed_in": "r²SCAN+rVV10", "starting_structure": "a calculated one from the Alexandria database"}, "ground_state": {"method": "r²SCAN+rVV10", "program": "dft", "energy_above_hull_meV_per_atom": 70}, "notes_on_the_results": {"notes": ["By their coarse meshes of k-points, the list's energies can be several meV off.", "This is the lowest state found from five collinear starts. The list's distances and energies, per Ta, are from rougher runs with fewer k-points, on the structure relaxed from parallel spins. With the two compared states relaxed and with the full k-points, the best other state lies 26 meV per Ta higher. Most of the moment lies outside the spheres of the atoms that count as magnetic, so these energies aren't couplings between those atoms' spins.", "The minority spin has a gap of 1.26 eV, with the Fermi level within 0.05 eV of its upper edge."]}}